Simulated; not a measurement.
{"formula": "Sc2CoCuIn4", "space_group": "Amm2", "property": "relaxed structure and formation energy", "method": {"name": "r²SCAN", "program": "dft", "known_error": "On magnetic metals in our tests, it missed measured formation enthalpies by 0.08 eV per atom and volumes by 2% on average. Its competing phases and elements may have used any of our builds. Put on one zero, their energies agreed within 0.13 meV per atom in nine of ten, but about one magnetic run in fifty ended in another state."}, "notes": ["A learned potential took the relaxation's first steps, and DFT finished it. No distortion of lower symmetry was looked for, except any that an order of spins or orbitals brings, so the crystal may be unstable against one.", "The hull is built from a list of measured and predicted phases of these elements, in the same method. Most of those were relaxed by a learned potential and then loosely by DFT, which in a few left the potential's cell as it was.", "In our tests the cohesive energies of 22 transition metals missed by 0.4 eV per atom on average, and a compound carries its elements' errors in proportion.", "The states at the Fermi level are averaged over about 0.1 eV.", "A label such as Sc1 counts that element's sites, in the structure's order.", "Our list of phases has no other structure of this formula, so none was compared.", "r²SCAN puts the magnetic metals Cr, Fe and Co too low in energy beside many of their compounds, so one that has been made can seem unstable, most of all where that element is among its competing phases. In our tests, the formation energies of CoSb, Co₂P, Zr₂Co, HfCo₂, FeGe, FeSi and Cr₃Si lay about 0.1 to 0.2 eV per atom above measured ones, but those of Pt's alloys with Cr or Fe (CrPt₃, FePt, FePt₃ and Fe₃Pt) lay about as far below."], "caution": "Some of these results are doubtful; see the notes after them.", "structure": {"cell": {"a": 7.207, "b": 4.215, "c": 10.156}, "sites": [["Sc", "2a", 0, 0, 0], ["Sc", "2b", 0.5, 0, 0.1378], ["Co", "2a", 0, 0, 0.2747], ["Cu", "2b", 0.5, 0, 0.8556], ["In", "4c", 0.2007, 0, 0.7058], ["In", "4c", 0.2945, 0, 0.4263]], "relaxed_in": "r²SCAN", "before_relaxation": {"source": "a calculated one from the Open Quantum Materials Database", "space_group": "Amm2", "cell": {"a": 7.194, "b": 4.275, "c": 10.206}, "sites": [["Sc", "2a", 0, 0, 0], ["Sc", "2b", 0.5, 0, 0.1343], ["Co", "2a", 0, 0, 0.2634], ["Cu", "2b", 0.5, 0, 0.8553], ["In", "4c", 0.202, 0, 0.701], ["In", "4c", 0.2911, 0, 0.421]]}}, "values": {"formation_energy_eV_per_atom": -0.297, "energy_above_hull_meV_per_atom": 72, "cohesive_energy_eV_per_atom": 3.58, "band_gap_eV": 0.0, "states_at_fermi_level_per_eV_per_atom": 0.45, "unenhanced_sommerfeld_coefficient_mJ_per_K2_per_mol_of_atoms": 1.07, "density_g_per_cm3": 7.23, "volume_Å3_per_atom": 19.28, "magnetic_order": "antiferromagnetic", "kind_of_order_is_decided_in_this_method": true, "net_moment_μB_per_formula_unit": 0.0, "dimensions_of_bonding": 3, "is_polar": true, "nearest_neighbours_Å": {"Co–In": 2.62, "Cu–In": 2.64, "Sc–Co": 2.79, "Sc–Cu": 2.87}, "neighbours": {"Sc1": "3 Co (1 at 2.79 and 2 at 3.11 Å) and 10 In (4 at 3.08, 4 at 3.30 and 2 at 3.32 Å)", "Sc2": "3 Cu (1 at 2.87 and 2 at 3.06 Å) and 10 In (4 at 3.09, 2 at 3.28 and 4 at 3.35 Å)", "Co": "6 In (2 at 2.62 and 4 at 2.65 Å) and 3 Sc (1 at 2.79 and 2 at 3.11 Å)", "Cu": "6 In (2 at 2.64 and 4 at 2.67 Å) and 3 Sc (1 at 2.87 and 2 at 3.06 Å)", "In1": "1 Cu at 2.64 Å, 2 Co at 2.65 Å, 4 In (1 at 2.89, 1 at 2.92 and 2 at 3.15 Å) and 5 Sc (2 at 3.09, 2 at 3.30 and 1 at 3.32 Å)", "In2": "1 Co at 2.62 Å, 2 Cu at 2.67 Å, 4 In (1 at 2.92, 1 at 2.96 and 2 at 3.15 Å) and 5 Sc (2 at 3.08, 1 at 3.28 and 2 at 3.35 Å)"}, "shortest_distances_of_other_pairs_Å": {"Sc–Sc": 3.87}, "lowest_mixture_of_other_formulas": [{"formula": "ScIn2", "space_group": "Cmmm", "share_of_atoms": 0.562, "formation_energy_eV_per_atom": -0.467, "structure_is_from": "the Materials Project"}, {"formula": "ScCu4In", "space_group": "F-43m", "share_of_atoms": 0.188, "formation_energy_eV_per_atom": -0.3, "structure_is_from": "the Materials Project"}, {"formula": "ScIn3", "space_group": "Pm-3m", "share_of_atoms": 0.125, "formation_energy_eV_per_atom": -0.396, "structure_is_from": "the Materials Project"}, {"formula": "Co", "share_of_atoms": 0.125}], "energy_above_that_mixture_meV_per_atom": 72}, "notes_on_the_results": {"notes": ["The formation energy is relative to hcp Sc (ferromagnetic in r²SCAN, unlike the real metal; the moments lower that metal by about 40 meV per Sc atom), ferromagnetic fcc Co (lower in r²SCAN than its usual form), fcc Cu and tetragonal In.", "Only some starts reach its moments, and DFT often gives such a metal moments that the real one lacks, so this one's may not be real."]}, "run_times": {"relaxation_and_ground_state": ["The learned potential PET-OMat, first guess at the structure, which DFT may not use (8 atoms): 17 s on 4 vCPUs (AMD EPYC).", "r²SCAN single point, 10 runs (8 atoms): from 17 s (288 k-points, light settings) to 70 s (288 k-points, spin-polarised, light settings) on 4 vCPUs, summing to 5.9 min.", "r²SCAN single point, 9 runs (spin-polarised): from 28 s (16 atoms, 144 k-points, light settings) to 80 s (32 atoms, 96 k-points, light settings) on 16 vCPUs (AMD EPYC), summing to 6.6 min.", "r²SCAN relaxation, 5 runs (spin-polarised): from 37 s (8 atoms, 240 k-points, 7 steps) to 74 s (16 atoms, 144 k-points, 6 steps) on 16 vCPUs (AMD EPYC), summing to 3.8 min.", "r²SCAN single point with band energies (16 atoms, 320 k-points, bands at 224 k-points, spin-polarised): 2.0 min on 16 vCPUs (AMD EPYC).", "Together these used 3.7 vCPU-hours."]}}